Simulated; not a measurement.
{"formula": "BaZnGaF7", "space_group": "P2_1/c", "property": "point defect", "of": {"defect": "Al on Zn's site"}, "method": {"name": "HSE06 supercell at one k-point, with the atoms held where r²SCAN left them after a search in PBEsol, and corrected for its size", "program": "VASP 6.6.1, with our DFT code for the band gap and the permittivities, and pydefect 0.10.1 for the correction"}, "notes": ["Charges from +1 to −1 were calculated, in a supercell of 80 atoms whose images lie 10.1 Å apart. There, at one mean-value k-point, away from Γ, VASP relaxed eleven defect structures with PBEsol, and then, with r²SCAN, the best at each charge that the defect held. A relaxation stops, often at its first step in the second functional, once it is predicted to gain under 4 meV more in the first or 8 meV in the second, and that gain is counted. One that runs out of steps may have up to 50 meV left. The size correction (after Kumagai and Oba) uses a static permittivity of 8.1 to 10.3 by axis.", "Only the nearest neighbours are listed, so longer bonds may be left out.", "The remaining notes are on the crystal's structure and ground state.", "The gap of a halide in r²SCAN is typically 25 to 35% too narrow, by our tests."], "caution": "Some of these results are doubtful; see the notes after them.", "structure": {"cell": {"a": 5.381, "b": 10.792, "c": 9.053, "beta": 94.91}, "sites": [["Ba", "4e", 0.2221, 0.1682, 0.0406], ["Zn", "4e", 0.1825, 0.5631, 0.1145], ["Ga", "4e", 0.31, 0.6204, 0.7388], ["F", "4e", 0.0152, 0.5209, 0.7254], ["F", "4e", 0.1106, 0.7329, 0.2096], ["F", "4e", 0.1509, 0.095, 0.5018], ["F", "4e", 0.2886, 0.5919, 0.5304], ["F", "4e", 0.3327, 0.6511, 0.9431], ["F", "4e", 0.4007, 0.2112, 0.7798], ["F", "4e", 0.4997, 0.5294, 0.2376]], "relaxed_in": "r²SCAN", "starting_structure": "a measured one from the Crystallography Open Database"}, "values": {"host_band_gap_eV": 7.4, "stable_charges": null, "transition_levels": [{"charges": "+1/-1", "above_valence_band_eV": null, "below_conduction_band_eV": null}]}, "ground_state": {"method": "r²SCAN", "program": "our DFT code", "energy_above_hull_meV_per_atom": 0, "magnetic_order": "none"}, "notes_on_the_results": {"notes": ["VASP then ran HSE06 on three of the defect's structures and on the perfect cell, with the atoms held. Those are the states that were stable in r²SCAN or might become so, and the hybrid hasn't tested any other charge. The valence-band top is the perfect cell's highest level, moved by r²SCAN's step from its k-point to the true top, and the gap of 7.4 eV is HSE06's by our DFT code.", "As the Fermi level rises through the gap, the defect's charge seems to go from +1 to −1. (+1/−1) isn't settled: at a charge of 0, the study in r²SCAN, with self-interaction taken out, traps its electron, and the hybrid binds it less than that study does, and by under 0.6 eV if at all, on a structure from that study. Whatever that state's energy, the charges +1 and −1 cross 6.58 eV above the valence-band top and 0.82 eV below the conduction-band bottom, so the donor level is at least that deep. The charge of −1 may not be stable at all, since the state at a charge of 0 may lie lower.", "Counting from the valence-band top, the study from r²SCAN's energies, in the same gap, has (+1/0) at 6.03 eV; (0/−1) unsettled at 7.07 eV. That study's energy at a charge of 0 isn't plain r²SCAN's, whose self-interaction tends to spread a carrier. The trapped electron's energy is taken from its orbital, as calculated in the same structure without that carrier.", "At a charge of +1, it has 6 F at 1.79 to 1.85 Å, where Zn had 6 F at 1.99 to 2.08 Å. At a charge of −1, it has 6 F at 1.74 to 1.89 Å, where Zn had 6 F at 1.99 to 2.08 Å, and 2 F atoms have moved 0.7 to 0.8 Å off their sites.", "With self-interaction taken out, the study in r²SCAN traps an electron 1.38 eV from the conduction-band bottom, at a charge of 0. Methods can differ by half an eV or more on such a carrier, even on one structure.", "At a charge of −1 the extra electrons spread widely from each of the search's usual starting structures that settled in PBEsol, whose conduction band lies too low. So four distorted starting structures were relaxed again at a k-point where that band lies 0.73 eV higher. The lowest structure that kept those electrons localised was relaxed in r²SCAN at the usual k-point, and kept them there too.", "These further numbers aren't settled. A state at a charge of 0 isn't counted, since a carrier is bound less than in r²SCAN with its self-interaction taken out. If it is counted, then by HSE06's own states, at +1, 0 and −1, the metastable (+1/0) lies 0.33 eV below the conduction-band bottom.", "HSE06 often makes so wide a gap too narrow, by a few tenths of an eV or, in the widest, by over 2 eV, so levels may lie further from one edge or both than is given, and one just inside the true gap may be missed."], "on_the_method": {"known_error": "Twenty donors' levels were 0.13 eV from measured ones on average, but the eight deeper than 0.1 eV were 0.3 off and the worst 1.2."}}, "run_times": {"this_property": ["Our DFT code, r²SCAN single point (40 atoms, 24 k-points): 7 s on 16 vCPUs (AMD EPYC 9R45).", "Our DFT code, HSE06 single point with band energies (40 atoms, 12 k-points, bands at 1 k-point): 6.2 min on 16 vCPUs (Intel Xeon).", "Our DFT code, r²SCAN single point with band energies (40 atoms, 40 k-points, bands at 4 k-points): 14 s on 16 vCPUs (AMD EPYC).", "Our DFT code, r²SCAN DFPT Γ-point phonons, permittivity and Born charges with their ground state (40 atoms, 24 k-points, further k-points of its own for the field's response): 2.0 min on 16 vCPUs (AMD EPYC).", "pydefect, finite-size charge corrections, 18 runs: 2 to 3 s each on 4 vCPUs, summing to 43 s.", "Its runs, timed or not, include those on the perfect crystal, and the semilocal search for the defect's structures."]}}